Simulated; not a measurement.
{"formula": "SrAg2CrF8", "space_group": "P2/m", "property": "magnetocrystalline anisotropy and orbital moments", "method": {"name": "r²SCAN with spin–orbit coupling, by second variation with a local stand-in for r²SCAN's exchange–correlation kernel in the spins' response", "program": "dft", "known_error": "On 20 ferromagnetic metals in our tests, given their measured structures and orders, it had the measured easy direction for 15 and the anisotropy constant within a factor of two for 10, but another order can reverse its sign."}, "notes": ["These values belong to the calculated collinear order, which may well not be the real one, and another order would have others.", "The finest k-mesh has 1,792 points, with 100 empty bands and a smearing of 0.1 eV.", "An element's sites are numbered as they come in the structure.", "The remaining notes are on the crystal's structure and ground state.", "r²SCAN+U can choose the wrong magnetic order, or give one to a crystal that really has none."], "caution": "The crystal's structure or ground state is in some doubt; see the notes after the results.", "values": {"anisotropy_constant_MJ_per_m3": null}, "structure": {"cell": {"a": 4.473, "b": 7.099, "c": 5.353, "beta": 96.65}, "sites": [["Ag", "2i", 0, 0.2603, 0], ["Sr", "1g", 0.5, 0, 0.5], ["Cr", "1h", 0.5, 0.5, 0.5], ["F", "2m", 0.0156, 0, 0.2425], ["F", "2n", 0.1297, 0.5, 0.2826], ["F", "4o", 0.3945, 0.2987, 0.7114]], "relaxed_in": "r²SCAN+U (U = 1 eV on Cr)", "starting_structure": "a calculated one from the Alexandria database"}, "ground_state": {"method": "r²SCAN+U", "program": "dft", "energy_above_hull_meV_per_atom": 48, "magnetic_order": "ferrimagnetic", "kind_of_order_is_decided_in_this_method": false}, "notes_on_the_results": {"notes": ["None of the figures below is given as a value, since it is an oxide or a halide that comes out as a metal, which is often false and then spoils the anisotropy.", "Spin–orbit coupling is added to the collinear state by second variation. In r²SCAN the spin moments within atomic spheres are Ag −0.27, Cr 2.29, F1 −0.09, F2 −0.05 μB. This calculation leaves out the U, so its moments and gap differ from the ground state's. The net spin moment gives μ₀M = 0.14 T.", "The easiest direction comes out as [0.20 0 1]. Spins along b cost 0.283 meV per magnetic atom more, and along [1 0 −0.04], the hardest, 1.574. The barrier between the first two is K = 0.268 MJ/m³, to within about 0.004 from the k-points and their smearing.", "Orbital moments within atomic spheres, in second variation, with the spins along [0.20 0 1] and then along b, and positive where parallel to the atom's spin: Ag 0.051 and 0.036; Cr −0.025 and −0.026; F1 −0.003 and 0.000 μB.", "The remaining notes are on the crystal's structure and ground state.", "The magnetic order is undecided, since the lowest states are too close to rank with confidence.", "The crystal comes out as a metal with its U, which suits insulators: a U favours moments, and an order of charges or orbitals that would open a gap can be missed."]}, "run_times": {"this_property": ["r²SCAN single point with force-theorem magnetic anisotropy, 2 runs (12 atoms, 224 k-points, spin-polarised): 49 s and 78 s (1,792-point k-mesh for the non-self-consistent bands) on 16 vCPUs (AMD EPYC).", "pymatgen, Ewald sums of magnetic dipoles: 1 s on 4 vCPUs (AMD EPYC).", "Together these used 34 vCPU-minutes."]}}